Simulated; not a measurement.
{"formula": "HfZn2", "space_group": "Fd-3m", "property": "relaxed structure and ground state", "method": {"name": "rVV10", "program": "VASP 6.6.1", "in_general": "The crystal is relaxed with density functional theory in VASP, a plane-wave PAW code, using rVV10, a nonlocal van der Waals functional, with spin. DFT starts from a learned potential's guess (PET-MAD or PET-OMat) where that lies near the starting structure, and from the starting structure too where the guess goes far. A few collinear magnetic orders are tried wherever a moment survives, and the relaxation keeps the starting symmetry unless such an order lowers it. All this is at 0 K, for perfectly ordered crystals, without zero-point energy, spin–orbit coupling or a Hubbard U. VASP gives the energies, forces and stresses, and our own optimiser moves the atoms and the cell, with the stress corrected for the finite cutoff."}, "caution": "Some of these results are doubtful; see the notes after them.", "values": {"volume_Å3_per_atom": 16.69, "density_g_per_cm3": 10.26, "formation_energy_eV_per_atom": -0.199, "band_gap_eV": 0.0, "magnetic_order": "ferromagnetic", "net_spin_moment_μB_per_formula_unit": 0.59, "largest_atomic_spin_moment_μB": 0.32}, "structure": {"origin_choice": 2, "cell": {"a": 7.371}, "sites": [["Hf", "8a", 0.125, 0.125, 0.125], ["Zn", "16d", 0.5, 0.5, 0.5]], "relaxed_in": "rVV10", "starting_structure": "a measured one from the Crystallography Open Database", "before_relaxation": {"space_group": "Fd-3m", "origin_choice": 2, "cell": {"a": 7.32}, "sites": [["Hf", "8a", 0.125, 0.125, 0.125], ["Zn", "16d", 0.5, 0.5, 0.5]]}}, "measured": ["Measured at an unlisted temperature: a = 7.320 Å (Zeitschrift für Naturforschung B 36, 1547, 1981; COD 7221109). The relaxed volume is 2.1% larger."], "notes_on_the_results": {"notes": ["Relaxed HfZn₂: space group Fd-3m, 6 atoms in the primitive cell, 16.69 Å³ per atom, 10.26 g/cm³", "Neighbours: Hf has 12 Zn at 3.06 Å and 4 Hf at 3.19 Å. Zn has 6 Zn at 2.61 Å and 6 Hf at 3.06 Å [icosahedron].", "Formation energy: −0.199 eV per atom, from hcp Hf (space group P6_3/mmc) and hcp Zn (space group P6_3/mmc).", "Magnetism: ferromagnetic, with a net moment of 0.59 μB per formula unit (μ₀M = 0.137 T). The moments within atomic spheres, whose radii are about 0.4 of each atom's shortest bond and so grow with it, are Hf 0.32 μB. DFT often gives a metal weak moments that the real one lacks, so these may not be real.", "This is the lowest state found from seven collinear starts. On the structure relaxed from parallel spins, rougher runs with fewer k-points give the states these energies in meV per Hf, by the share of Hf–Hf pairs that are opposed: parallel, 0; 1/4 at 3.19 Å and 3/4 at 6.11 Å (0.2 μB on Hf), +9.3; 1/4 at 3.19 Å and 7/12 at 6.11 Å (0.2 μB on Hf), +10.9; no moments, +12.9. With each relaxed and with the full k-points, the best other state lies 8.3 meV per Hf higher.", "Band gap (rVV10): none, so it is a metal. The density of states at the Fermi level, averaged over about 0.1 eV, is 0.89 per eV per atom. Its spin polarisation is 33%, in favour of the minority spin."]}, "run_times": {"this_calculation": ["VASP, rVV10 single point, 10 runs: from 20 s (6 atoms, 4×4×4 k-mesh, spin-polarised, light settings) to 3.9 min (12 atoms, 108 k-points, spin-polarised, light settings) on 16 vCPUs, summing to 17 min.", "VASP, rVV10 single point (24 atoms, 108 k-points, spin-polarised, light settings): 5.8 min on 32 vCPUs (Intel Xeon).", "The learned potential PET-OMat, finite-difference Hessian to precondition DFT's relaxation, 2 runs: 11 s (6 atoms) and 11 s (12 atoms) on 4 vCPUs (AMD EPYC).", "VASP, rVV10 relaxation, 2 runs (spin-polarised, 3 steps): 2.2 min (6 atoms, 6×6×6 k-mesh) and 16 min (12 atoms, 256 k-points) on 16 vCPUs (AMD EPYC).", "VASP, rVV10 single point with band energies (6 atoms, 8×8×8 k-mesh, bands at 51 k-points, spin-polarised): 81 s on 16 vCPUs (Intel Xeon).", "Together these used 13 vCPU-hours."]}}